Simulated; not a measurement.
{"formula": "EuCo9Si2", "space_group": "I4_1/amd", "property": "relaxed structure and formation energy", "method": {"name": "r²SCAN", "program": "dft", "known_error": "On magnetic metals in our tests, it missed measured formation enthalpies by 0.08 eV per atom and volumes by 2% on average. Its competing phases and elements may have used any of our builds. Put on one zero, their energies agreed within 0.13 meV per atom in nine of ten, but about one magnetic run in fifty ended in another state."}, "notes": ["A learned potential took the relaxation's first steps, and DFT finished it. No distortion of lower symmetry was looked for, except any that an order of spins or orbitals brings, so the crystal may be unstable against one.", "The hull is built from a list of measured and predicted phases of these elements, in the same method. Most of those were relaxed by a learned potential and then loosely by DFT, which in a few left the potential's cell as it was.", "In our tests the cohesive energies of 22 transition metals missed by 0.4 eV per atom on average, and a compound carries its elements' errors in proportion.", "The states at the Fermi level are averaged over about 0.1 eV.", "A label such as Co1 counts that element's sites, in the structure's order.", "Our list of phases has no other structure of this formula, so none was compared.", "r²SCAN can give a metal moments that are too large, or that the real one lacks, and can choose the wrong order."], "values": {"formation_energy_eV_per_atom": -0.144, "energy_above_hull_meV_per_atom": 95, "cohesive_energy_eV_per_atom": 4.65, "band_gap_eV": 0.0, "states_at_fermi_level_per_eV_per_atom": 0.88, "unenhanced_sommerfeld_coefficient_mJ_per_K2_per_mol_of_atoms": 2.07, "density_g_per_cm3": 8.26, "volume_Å3_per_atom": 12.37, "magnetic_order": "ferrimagnetic", "kind_of_order_is_decided_in_this_method": true, "net_moment_μB_per_formula_unit": 5.91, "dimensions_of_bonding": 3, "is_polar": false, "nearest_neighbours_Å": {"Co–Co": 2.35, "Co–Si": 2.35, "Eu–Co": 3.06}, "neighbours": {"Eu": "18 Co (8 at 3.06, 8 at 3.09 and 2 at 3.24 Å) and 4 Si at 3.41 Å", "Co1": "4 Si at 2.53 Å, 8 Co at 2.60 Å and 2 Eu at 3.24 Å", "Co2": "8 Co at 2.35 to 2.64 Å, 2 Si at 2.35 and 2.36 Å and 2 Eu at 3.06 and 3.09 Å", "Si": "10 Co (4 at 2.35, 4 at 2.36 and 2 at 2.53 Å) and 2 Eu at 3.41 Å"}, "shortest_distances_of_other_pairs_Å": {"Si–Si": 3.75}, "lowest_mixture_of_other_formulas": [{"formula": "Co", "share_of_atoms": 0.583}, {"formula": "EuCo2Si2", "space_group": "I4/mmm", "share_of_atoms": 0.417, "formation_energy_eV_per_atom": -0.574, "structure_is_from": "the Materials Project"}], "energy_above_that_mixture_meV_per_atom": 95}, "structure": {"origin_choice": 2, "cell": {"a": 9.569, "c": 6.486}, "sites": [["Eu", "4a", 0, 0.75, 0.125], ["Co", "4b", 0, 0.25, 0.375], ["Co", "32i", 0.1227, 0.0421, 0.1921], ["Si", "8d", 0, 0, 0.5]], "relaxed_in": "r²SCAN", "before_relaxation": {"source": "a calculated one from the Materials Project", "space_group": "I4_1/amd", "origin_choice": 2, "cell": {"a": 9.743, "c": 6.319}, "sites": [["Eu", "4a", 0, 0.75, 0.125], ["Co", "4b", 0, 0.25, 0.375], ["Co", "32i", 0.1243, 0.0445, 0.1855], ["Si", "8d", 0, 0, 0.5]]}}, "notes_on_the_results": {"notes": ["The formation energy is relative to distorted bcc Eu (antiferromagnetic in r²SCAN), ferromagnetic fcc Co (lower in r²SCAN than its usual form) and diamond Si.", "The relaxed crystal is itself among the listed phases, one from the Materials Project, and the Materials Project or the COD lists a sample in its space group.", "r²SCAN puts Eu's filled 4f levels too high, which narrows the gap of a compound of divalent Eu or closes it, and its volume can be 5% too small. It also binds trivalent Eu too weakly, by about 0.6 eV for each Eu atom beyond its usual error, in our test against measurement. r²SCAN puts the magnetic metals Cr, Fe and Co too low in energy beside many of their compounds, so one that has been made can seem unstable, most of all where that element is among its competing phases. In our tests, the formation energies of CoSb, Co₂P, Zr₂Co, HfCo₂, FeGe, FeSi and Cr₃Si lay about 0.1 to 0.2 eV per atom above measured ones, but those of Pt's alloys with Cr or Fe (CrPt₃, FePt, FePt₃ and Fe₃Pt) lay about as far below."]}, "run_times": {"relaxation_and_ground_state": ["r²SCAN single point, 50 runs (spin-polarised): from 31 s to 35 min (both of those: 24 atoms, 160 k-points, light settings) on 4 vCPUs, summing to 3.2 h.", "r²SCAN single point, 25 runs (24 atoms, 160 k-points, spin-polarised, light settings): 29 s to 4.2 min each on 16 vCPUs, summing to 37 min.", "r²SCAN single point, 4 runs (24 atoms, 160 k-points, spin-polarised, light settings): 6 to 8 s each on one H100 GPU, summing to 30 s.", "r²SCAN relaxation, 3 runs (24 atoms, 160 k-points, spin-polarised): from 1.9 min to 4.9 min (both of those: 7 steps) on 4 vCPUs, summing to 11 min.", "r²SCAN single point, with its SCF unconverged, 4 runs (24 atoms, 160 k-points, spin-polarised, light settings): 18 to 89 min each on 4 vCPUs, summing to 3.8 h.", "r²SCAN single point, 2 runs (24 atoms, 160 k-points, spin-polarised, light settings): 8.5 to 16 min each on 32 vCPUs.", "r²SCAN single point (24 atoms, 160 k-points, spin-polarised, light settings): 5.0 min on one H100 GPU.", "r²SCAN single point (24 atoms, 160 k-points, spin-polarised, light settings): 14 min on 16 vCPUs (AMD EPYC 9R45).", "r²SCAN single point with band energies (24 atoms, 320 k-points, bands at 89 k-points, spin-polarised): 2.0 min on 4 vCPUs (AMD EPYC 9R45).", "Together these used 55 vCPU-hours and 5.5 min of an H100."]}}